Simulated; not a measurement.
{"series": "the step X• + HCl → X–Cl + H (X is the site's own atom), at the dangling bonds in a stack of SiO₂ on relaxed Si₀.₅Ge₀.₅(001)", "what_changes": "the site", "about": "These values are gathered from the members' own records, and the series may have further members that aren't given here. A pair of members is compared in the methods that have both. The methods disagree on it if two put it in opposite orders, each by more than any stated margin, and it's otherwise too close to tell if one is within that margin. Signs are counted likewise. A percentage is null where the mean size is within the margin. Agreement between methods doesn't show that they're right.", "quantities": [{"quantity": "the reaction energy, in eV", "methods_and_checks": ["Plane-wave PAW DFT, with waves that fade out about a cutoff of 510 eV and end at 561, the one k-point (¼, ¼, ¼) and 0.01 eV of Gaussian smearing. A learned potential proposed each route, and r²SCAN and HSE06 each relaxed its ends and its elastic band, unless a member's note says otherwise. The other hybrids are single points on HSE06's path, and the other functionals on r²SCAN's. Each member has its own lowest route, so the partner atoms can differ, as well as what the series changes. A route has a start and an end. Each is this route's own local minimum, with the reactants or the products side by side, and their lowest form can lie well under it. A site alone was relaxed once from the clean stack's structure, with no search for lower forms. Against 10 measured activation energies of H₂'s reaction with dangling bonds and of the H's loss, with zero-point terms, HSE06 was 0.35 eV off on average (16% of their size). That missed our marks, but beat predicting no change between like cases. The others' mean misses were: HISS 0.36 eV (17%), r²SCAN 0.39 eV (18%). At the Si and Ge of a channel, its barriers counted from H₂ in the gas were on average 0.33 eV too low (21%), and its energies to free an H atom 0.48 eV too high (18%). Some of the measured barriers count from H₂ dissolved in the oxide, which could move that first error by 0.1 eV (6%) either way. Those are all in Si, SiGe, SiC or SiO₂, and no other material's, passivant's or step's energy was checked."], "members": [{"member": "a dangling bond on Ge, backed by two Si and one Ge, at H106, 0.9 Å into the Si₀.₅Ge₀.₅ from interface 1, relaxed Si₀.₅Ge₀.₅(001) under SiO₂", "note": "In r²SCAN the H that is given off ends bonded to Ge91 and Ge102, and not as a free atom. In r²SCAN the program warned that an end may lie above its minimum, which would make the barrier from it too low. In r²SCAN the path from the start has to climb at least 0.51 eV out of a well past the top, which is more than its barrier. So no rate is given that way. In r²SCAN the path passes a well of at least 0.55 eV, so it is more than one step, and only one of its tops was climbed. In r²SCAN the path dips at least 0.55 eV under its start on that side of the top, so the barrier from that dip is higher. In r²SCAN the path dips at least 0.15 eV under its end on that side of the top, so the barrier from that dip is higher. The hybrids' values are single points on r²SCAN's path. In r²SCAN another route's end, with the products placed otherwise, lies 0.72 eV under this one's, so the barrier from there is that much higher.", "HSE06": -0.26, "HISS": -0.33, "LC-ωPBE": -0.27, "r²SCAN": -0.35, "r²SCAN+rVV10": -0.32, "RPBE": -0.18}, {"member": "a dangling bond on Ge, backed by two Si and one Ge, at H109, 0.5 Å into the Si₀.₅Ge₀.₅ from interface 2, relaxed Si₀.₅Ge₀.₅(001) under SiO₂", "note": "In HSE06 and r²SCAN the H that is given off ends bonded to Si7, and not as a free atom.", "HSE06": -0.62, "HISS": -0.62, "LC-ωPBE": -0.58, "r²SCAN": -0.69, "r²SCAN+rVV10": -0.7, "RPBE": -0.73}], "agreement": {"margin": 0.05, "all methods": {"on_each_member's_sign": {"agree": 2, "disagree": 0}, "on_each_pair's_order": {"agree": 1, "disagree": 0}}, "HISS against HSE06": {"on_each_member's_sign": {"agree": 2, "disagree": 0}, "on_each_pair's_order": {"agree": 1, "disagree": 0}, "mean_difference": -0.035, "mean_absolute_difference_as_percent_of_the_mean_size": 8.0, "mean_absolute_difference_in_changes_between_members_as_percent_of_their_mean_size": 19.4}, "LC-ωPBE against HSE06": {"on_each_member's_sign": {"agree": 2, "disagree": 0}, "on_each_pair's_order": {"agree": 1, "disagree": 0}, "mean_difference": 0.015, "mean_absolute_difference_as_percent_of_the_mean_size": 5.7, "mean_absolute_difference_in_changes_between_members_as_percent_of_their_mean_size": 13.9}, "r²SCAN against HSE06": {"on_each_member's_sign": {"agree": 2, "disagree": 0}, "on_each_pair's_order": {"agree": 1, "disagree": 0}, "mean_difference": -0.08, "mean_absolute_difference_as_percent_of_the_mean_size": 18.2, "mean_absolute_difference_in_changes_between_members_as_percent_of_their_mean_size": 5.6}, "r²SCAN+rVV10 against HSE06": {"on_each_member's_sign": {"agree": 2, "disagree": 0}, "on_each_pair's_order": {"agree": 1, "disagree": 0}, "mean_difference": -0.07, "mean_absolute_difference_as_percent_of_the_mean_size": 15.9, "mean_absolute_difference_in_changes_between_members_as_percent_of_their_mean_size": 5.6}, "RPBE against HSE06": {"on_each_member's_sign": {"agree": 2, "disagree": 0}, "on_each_pair's_order": {"agree": 1, "disagree": 0}, "mean_difference": -0.015, "mean_absolute_difference_as_percent_of_the_mean_size": 21.6, "mean_absolute_difference_in_changes_between_members_as_percent_of_their_mean_size": 52.8}}}, {"quantity": "the reaction energy between the separated reactants and products, in eV", "methods_and_checks": ["Plane-wave PAW DFT, with waves that fade out about a cutoff of 510 eV and end at 561, the one k-point (¼, ¼, ¼) and 0.01 eV of Gaussian smearing. A learned potential proposed each route, and r²SCAN and HSE06 each relaxed its ends and its elastic band, unless a member's note says otherwise. The other hybrids are single points on HSE06's path, and the other functionals on r²SCAN's. Each member has its own lowest route, so the partner atoms can differ, as well as what the series changes. A route has a start and an end. Each is this route's own local minimum, with the reactants or the products side by side, and their lowest form can lie well under it. A site alone was relaxed once from the clean stack's structure, with no search for lower forms. Against 10 measured activation energies of H₂'s reaction with dangling bonds and of the H's loss, with zero-point terms, HSE06 was 0.35 eV off on average (16% of their size). That missed our marks, but beat predicting no change between like cases. The others' mean misses were: HISS 0.36 eV (17%), r²SCAN 0.39 eV (18%). At the Si and Ge of a channel, its barriers counted from H₂ in the gas were on average 0.33 eV too low (21%), and its energies to free an H atom 0.48 eV too high (18%). Some of the measured barriers count from H₂ dissolved in the oxide, which could move that first error by 0.1 eV (6%) either way. Those are all in Si, SiGe, SiC or SiO₂, and no other material's, passivant's or step's energy was checked."], "members": [{"member": "a dangling bond on Ge, backed by two Si and one Ge, at H106, 0.9 Å into the Si₀.₅Ge₀.₅ from interface 1, relaxed Si₀.₅Ge₀.₅(001) under SiO₂", "note": "In r²SCAN the H that is given off ends bonded to Ge91 and Ge102, and not as a free atom. In r²SCAN the program warned that an end may lie above its minimum, which would make the barrier from it too low. In r²SCAN the path from the start has to climb at least 0.51 eV out of a well past the top, which is more than its barrier. So no rate is given that way. In r²SCAN the path passes a well of at least 0.55 eV, so it is more than one step, and only one of its tops was climbed. In r²SCAN the path dips at least 0.55 eV under its start on that side of the top, so the barrier from that dip is higher. In r²SCAN the path dips at least 0.15 eV under its end on that side of the top, so the barrier from that dip is higher. The hybrids' values are single points on r²SCAN's path. In r²SCAN another route's end, with the products placed otherwise, lies 0.72 eV under this one's, so the barrier from there is that much higher.", "HSE06": 1.21, "HISS": 1.08, "LC-ωPBE": 1.06, "r²SCAN": 1.09, "r²SCAN+rVV10": 0.86, "RPBE": 1.73}, {"member": "a dangling bond on Ge, backed by two Si and one Ge, at H109, 0.5 Å into the Si₀.₅Ge₀.₅ from interface 2, relaxed Si₀.₅Ge₀.₅(001) under SiO₂", "note": "In HSE06 and r²SCAN the H that is given off ends bonded to Si7, and not as a free atom.", "HSE06": 1.3, "HISS": 1.2, "LC-ωPBE": 1.21, "r²SCAN": 1.17, "r²SCAN+rVV10": 0.95, "RPBE": 1.78}], "agreement": {"margin": 0.05, "all methods": {"on_each_member's_sign": {"agree": 2, "disagree": 0}, "on_each_pair's_order": {"agree": 0, "disagree": 0, "too_close_to_tell": 1}}, "HISS against HSE06": {"on_each_member's_sign": {"agree": 2, "disagree": 0}, "on_each_pair's_order": {"agree": 1, "disagree": 0}, "mean_difference": -0.115, "mean_absolute_difference_as_percent_of_the_mean_size": 9.2, "mean_absolute_difference_in_changes_between_members_as_percent_of_their_mean_size": 33.3}, "LC-ωPBE against HSE06": {"on_each_member's_sign": {"agree": 2, "disagree": 0}, "on_each_pair's_order": {"agree": 1, "disagree": 0}, "mean_difference": -0.12, "mean_absolute_difference_as_percent_of_the_mean_size": 9.6, "mean_absolute_difference_in_changes_between_members_as_percent_of_their_mean_size": 66.7}, "r²SCAN against HSE06": {"on_each_member's_sign": {"agree": 2, "disagree": 0}, "on_each_pair's_order": {"agree": 1, "disagree": 0}, "mean_difference": -0.125, "mean_absolute_difference_as_percent_of_the_mean_size": 10.0, "mean_absolute_difference_in_changes_between_members_as_percent_of_their_mean_size": 11.1}, "r²SCAN+rVV10 against HSE06": {"on_each_member's_sign": {"agree": 2, "disagree": 0}, "on_each_pair's_order": {"agree": 1, "disagree": 0}, "mean_difference": -0.35, "mean_absolute_difference_as_percent_of_the_mean_size": 27.9, "mean_absolute_difference_in_changes_between_members_as_percent_of_their_mean_size": 0.0}, "RPBE against HSE06": {"on_each_member's_sign": {"agree": 2, "disagree": 0}, "on_each_pair's_order": {"agree": 0, "disagree": 0, "too_close_to_tell": 1}, "mean_difference": 0.5, "mean_absolute_difference_as_percent_of_the_mean_size": 39.8, "mean_absolute_difference_in_changes_between_members_as_percent_of_their_mean_size": 44.4}}}]}